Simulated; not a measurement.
{"property": "XPS core-level shifts at a defect", "host": "4H-SiC", "formula": "SiC", "space_group": "P6_3mc", "defect": "F on a site of C next to Mg on a site of Si", "symbol": "F_C–Mg_Si(+1)", "charge": 1, "series": ["Core-level shifts of Mg in 4H-SiC", "Core-level shifts of F in 4H-SiC", "Core-level shifts of the host's atoms around a guest on a site of C next to Mg on a site of Si in 4H-SiC"], "method": "Every value is calculated by DFT, and not measured, in the plane-wave PAW program VASP 6.6.1. The cell has 160 sites, on a lattice from r²SCAN in our DFT code, with one mean-value k-point, a cutoff of 410 eV and the PAW files C, F, Mg_GW and Si_GW. The start is the lowest state of this charge in an earlier search of many sites, shapes and spins, in r²SCAN and HSE06. Its relaxation is in the meta-GGA r²SCAN, as a closed shell. That state's bonds, charges and core levels are used to choose at most three atoms, within 5.5 Å of the defect. On that structure, r²SCAN, the screened hybrid HSE06 and the GGA PBEsol give each one's binding energy as the difference of two total energies (ΔSCF), without and with a whole core hole. Its electron leaves the cell, the valence electrons relax, and the atoms and the other core electrons are held. The hole has no spin, and there is no spin–orbit coupling. Such an energy holds a constant of the PAW file, so only its shift is given, from a reference in the same supercell. Our own code aligns each cell with the perfect one by its far atoms' core levels, and takes out the potential of a charged defect's images, as Kumagai and Oba's point charges (Phys. Rev. B 89, 195205) in the crystal's calculated static permittivity. Bader charges are from critic2, with the smooth valence density summed in the whole density's basins, so they can differ from all-electron ones. The warm-ups start from neutral atoms' density, which in a charged cell draws a harmless warning from VASP's mixer (BRMIX).", "definitions": "A positive shift is to a higher binding energy. It's that between two peaks of one sample, with one Fermi level, in the limit of few defects. A defect that moves the Fermi level also moves all the peaks together, which isn't counted. A charged defect's own potential is counted, with no screening by free carriers or by a nearby defect of the other sign. The initial-state part is from the Kohn–Sham core level in the ground state, and the screening part is the rest, which is negative where the electrons screen the hole better than at the reference. The final state is the one that an SCF with a closed shell reached, and there are no satellites, widths or intensities. Few atoms lie beside a dilute defect, so a shift doesn't show that its peak could be seen. A small v is a vacancy.", "lab_check": "This method missed its lab check, whose mark was a mean miss of 25%. On 36 shifts of a host's atom with one or two known bonds changed, r²SCAN's mean miss was 0.63 eV, or 56% of the measured shifts' mean size (59% in HSE06 and 52% in PBEsol). Of the 34 that were measured at 0.3 eV or more, it gave 33 the right sign and 1 almost no shift, but it gave the smaller shift of Si–H in silicon the wrong sign. All are lines of O, C, Si, Ge or As, so no metal's line was checked, and none was measured at a lone defect in a bulk crystal. They are of the same bond at a surface, at an interface or in a film, where its strain, screening and charge differ. Our shift was too large in 13 of the 14 where our defect was charged (mostly O–H), and too small in 15 of the 22 where it was neutral. On 6 shifts between two forms of a guest, mostly in heavily doped or implanted samples, r²SCAN's mean miss was 2.55 eV (89%), with every sign right. Most of that miss is from two shifts in SiO₂ between forms of opposite charge, which it made about 2.5 times too large.", "known_error": "In our tests in r²SCAN, a cell about twice as large moved 35 shifts at 16 charged defects by a mean 0.02 eV (1.5% of their mean size) and at most 0.08, and 12 shifts at 6 neutral ones by a mean 0.04 eV (6%) and at most 0.15, at a deep defect in silicon. A cutoff of 600 eV with harder PAW files for the light elements moved 20 shifts by a mean 0.01 eV (0.7%). Like atoms' core levels in the perfect cells differ by up to 0.04 eV, and mostly by under 0.01, so a shift of under 0.1 eV means little. Searching 61 defects again, with three times the random moves, found a lower state at 7 of their 183 stable charges (4%).", "notes": ["In our test on one pair of gas molecules, the frozen core of this PAW file for Mg made the Mg 2p shift 13% larger than all-electron ΔSCF's in PySCF."], "lines": [{"line": "Mg 2p", "atom": "Mg1", "which": "the defect's own Mg", "neighbours_in_r²SCAN": "3 C at 2.05 to 2.07 Å and 1 F at 2.06 Å", "Bader_charge_in_r²SCAN_e": 1.58, "against": "the line of Mg_Si(-2) in the same crystal", "shift_eV": {"r²SCAN": 2.18, "HSE06": 2.21, "PBEsol": 2.11}, "agreement_between_methods": "The three methods agree on the sign. They span 0.10 eV, or 5% of their mean size.", "parts_in_r²SCAN_eV": {"initial_state": 2.01, "screening": 0.17}, "alignment_and_images_included_in_r²SCAN_eV": 0.99, "reference_sites_in_r²SCAN": [{"neighbours": "4 C at 2.08 to 2.10 Å", "Bader_charge_e": 1.56}]}, {"line": "F 1s", "atom": "F2", "which": "the defect's own F", "neighbours_in_r²SCAN": "3 Si at 1.88 to 2.31 Å and 1 Mg at 2.06 Å", "Bader_charge_in_r²SCAN_e": -0.94, "against": "the line of F_C(+1) in the same crystal", "shift_eV": {"r²SCAN": 0.42, "HSE06": 0.44, "PBEsol": 0.32}, "agreement_between_methods": "The three methods agree on the sign. They span 0.12 eV, or 31% of their mean size.", "parts_in_r²SCAN_eV": {"initial_state": 0.66, "screening": -0.24}, "alignment_and_images_included_in_r²SCAN_eV": -0.05, "reference_sites_in_r²SCAN": [{"neighbours": "2 Si at 1.79 to 1.80 Å", "Bader_charge_e": -0.99}]}, {"line": "C 1s", "atom": "C4", "which": "the C whose bonds the defect changes most, or one of several such, which is on or near a site of its own, 2.1 Å from the nearest part of the defect", "neighbours_in_r²SCAN": "3 Si at 1.81 to 1.83 Å and 1 Mg at 2.05 Å", "Bader_charge_in_r²SCAN_e": -2.75, "against": "the line of C on the same kind of site in the perfect crystal", "shift_eV": {"r²SCAN": -0.92, "HSE06": -0.93, "PBEsol": -0.85}, "shift_from_the_mean_line_of_all_its_sites_eV": {"r²SCAN": -0.94, "HSE06": -0.96, "PBEsol": -0.87}, "agreement_between_methods": "The three methods agree on the sign. They span 0.08 eV, or 9% of their mean size.", "parts_in_r²SCAN_eV": {"initial_state": -0.92, "screening": 0.0}, "alignment_and_images_included_in_r²SCAN_eV": 0.28, "reference_sites_in_r²SCAN": [{"is_this_atom's": true, "share": 0.5, "neighbours": "4 Si at 1.88 to 1.90 Å", "Bader_charge_e": -2.73, "shift_from_the_mean_eV": -0.03}, {"share": 0.5, "neighbours": "4 Si at 1.89 Å", "Bader_charge_e": -2.73, "shift_from_the_mean_eV": 0.03}]}], "structure_in_r²SCAN": {"shape": "One Mg lies on a 4-fold site of Si, with 3 C at 2.05 to 2.07 Å and 1 F at 2.06 Å. One F lies on a 4-fold site of C, with 3 Si at 1.88 to 2.31 Å and 1 Mg at 2.06 Å. Those two atoms are 2.06 Å apart. The site of Si that holds Mg is of kind 1 of 2, which has 4 C at 1.88 to 1.89 Å in the perfect crystal. The site of C that holds F is of kind 1 of 2, which has 4 Si at 1.88 to 1.90 Å in the perfect crystal.", "largest_force_eV_per_Å": 0.02, "triplet_above_the_closed_shell_at_this_structure_and_k_point_eV": 1.94, "nearest_and_most_shifted_atoms": {"columns": "atom, x, y and z (Å from the defect's middle), Bader charge (e), and initial-state shift (eV; C 1s, F 1s, Mg 2p and Si 2p) from its own site in the perfect crystal, or for one of the defect's own atoms from its reference", "rows": ["Mg1 0.004 0.940 0.425 +1.58 +2.01", "F2 -0.004 -0.940 -0.425 -0.94 +0.66", "Si3 0.001 -0.877 -2.305 +2.78 +1.50", "C4 1.711 1.855 -0.252 -2.75 -0.92", "C5 -1.702 1.856 -0.251 -2.75 -0.89", "C6 0.004 0.865 2.489 -2.74 -0.76", "Si7 -1.828 -1.928 0.556 +2.66 +1.49", "Si8 1.837 -1.924 0.561 +2.65 +1.44", "C9 -1.541 -1.775 -2.707 -2.74 +0.70", "C10 1.544 -1.773 -2.705 -2.73 +0.70", "C11 0.002 0.905 -2.685 -2.73 +0.58", "Si12 -1.549 3.542 0.431 +2.75 -0.04", "C13 1.537 -3.543 -0.183 -2.73 +0.88", "Si14 1.563 3.544 0.430 +2.75 -0.08", "C15 -1.530 -3.554 -0.181 -2.73 +0.90", "Si16 0.004 2.642 2.974 +2.73 -0.02", "C17 -1.530 -1.768 2.336 -2.73 +0.87"]}, "references": {"F_C(+1)": "One F lies 0.86 Å from a 4-fold site of C, with 2 Si at 1.79 to 1.80 Å. The site of C that holds F is of kind 2 of 2, which has 4 Si at 1.89 Å in the perfect crystal.", "Mg_Si(-2)": "One Mg lies on a 4-fold site of Si, with 4 C at 2.08 to 2.10 Å. The site of Si that holds Mg is of kind 1 of 2, which has 4 C at 1.88 to 1.89 Å in the perfect crystal."}, "primitive_cell_Å": ["3.0779 0.0000 0.0000", "-1.5390 2.6655 0.0000", "0.0000 0.0000 10.0772"], "supercell_matrix": [[0, 4, 0], [2, -1, -1], [-5, -2, 0]], "nearest_image_Å": 12.3}, "run_times": ["r²SCAN relaxation in VASP, with core levels and a triplet's single point, 3 runs (160 atoms): 384 to 731 s each on 16 vCPUs (AMD EPYC).", "r²SCAN relaxation of the perfect cell in VASP, with core levels and Bader charges (160 atoms): 369 s on 16 vCPUs (AMD EPYC).", "r²SCAN single point in VASP, and its Bader charges in critic2, 4 runs (160 atoms): 145 to 228 s each on 16 vCPUs (AMD EPYC).", "r²SCAN single points without a core hole and with each, in VASP, from a semilocal warm-up, 4 runs (160 atoms): 423 to 2,700 s each on 16 vCPUs (AMD EPYC).", "HSE06 single point without a core hole, in VASP, from a semilocal warm-up, 4 runs (160 atoms): 336 to 671 s each on 16 vCPUs (AMD EPYC, Intel Xeon).", "HSE06 single point with a core hole, in VASP, from a semilocal warm-up, 7 runs (160 atoms): 544 to 755 s each on 16 vCPUs (AMD EPYC, Intel Xeon).", "PBEsol single points without a core hole and with each, in VASP, from a semilocal warm-up, 4 runs (160 atoms): 136 to 287 s each on 16 vCPUs (AMD EPYC).", "PBEsol single point without a core hole, in VASP, from a semilocal warm-up (160 atoms): 72 s on 16 vCPUs (AMD EPYC)."]}